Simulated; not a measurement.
{"formula": "BaAg2SnSe2S2", "space_group": "C2", "property": "Seebeck coefficient against doping and temperature", "of": {"carriers": "holes"}, "method": {"name": "Boltzmann equation at a constant relaxation time, on HSE06's bands with spin–orbit coupling, as our own script fitted them to its levels and r²SCAN's", "program": "The DFT code and BoltzTraP2 26.3.1", "known_error": "In our tests on 16 doped crystals with gaps under 1 eV in r²SCAN, it missed 66 measured coefficients by 20 μV/K in the median, and nine in ten by under 70."}, "notes": ["BoltzTraP2 interpolated the bands from 205 k-points that symmetry leaves distinct, and misses further points near the edges by about 1 meV.", "Each mass is that of one parabolic band with as many holes and the same conductivity or Seebeck coefficient.", "The values without an axis are for grains of all orientations side by side. In so low a symmetry the axes are the conductivity's principal ones, which are found anew at each doping and temperature.", "While one sign of carrier conducts, the coefficient depends on how the relaxation time changes with energy, and not on its length. The second set of values has scattering in proportion to the density of states, which in doped crystals missed measurements by more, nearly always falling short, and sometimes had the wrong sign.", "The highest power factor is sought among the dopings of 10¹⁷ to 10²¹ per cm³ that give the coefficient the carriers' own sign, and leave the Fermi level within 0.5 eV of the gap.", "Doping only moves the Fermi level in the static crystal's bands, which is crude at 10²¹ per cm³. Phonon drag and polarons are left out, and whether the crystal can be so doped or so heated isn't calculated.", "The remaining notes are on the crystal's structure and ground state.", "r²SCAN+rVV10 puts Cu's and Ag's filled d levels too high, so such a compound's gap is typically 0.6 to 1.1 eV too narrow, and can close."], "caution": "Some of these results are doubtful; see the notes after them.", "structure": {"cell": {"a": 9.968, "b": 8.215, "c": 7.001, "beta": 132.87}, "sites": [["Ag", "2a", 0, 0, 0], ["Ag", "2a", 0, 0.3648, 0], ["Ba", "2b", 0, 0.6959, 0.5], ["Sn", "2b", 0, 0.2025, 0.5], ["Se", "4c", 0.2031, 0.0254, 0.9035], ["S", "4c", 0.1897, 0.369, 0.4825]], "relaxed_in": "r²SCAN+rVV10", "starting_structure": "a calculated one from the Open Quantum Materials Database"}, "values": {"net_doping_per_cm3": [1e+18, 1e+19, 1e+20, 1e+21], "seebeck_coefficient_microvolt_per_K": {"300 K": [385, 196, 61, null], "600 K": [477, 282, 114, null], "900 K": [531, 335, 155, null]}, "seebeck_coefficient_with_scattering_by_density_of_states_microvolt_per_K": {"300 K": [334, 152, 34, null], "600 K": [424, 231, 72, null], "900 K": [474, 280, 104, null]}, "seebeck_coefficient_by_axis_microvolt_per_K": {"best conducting": {"300 K": [386, 197, 61, null], "600 K": [477, 282, 114, null], "900 K": [531, 335, 155, null]}, "second": {"300 K": [385, 196, 61, null], "600 K": [476, 281, 113, null], "900 K": [530, 335, 155, null]}, "third": {"300 K": [384, 196, 61, null], "600 K": [476, 282, 114, null], "900 K": [531, 336, 157, null]}}, "conductivity_over_relaxation_time_1e18_per_ohm_m_s": {"300 K": [0.068, 0.67, 6.2, null], "600 K": [0.064, 0.64, 6.0, null], "900 K": [0.061, 0.61, 5.7, null]}, "conductivity_over_relaxation_time_by_axis_1e18_per_ohm_m_s": {"best conducting": {"300 K": [0.093, 0.92, 8.5, null], "600 K": [0.089, 0.88, 8.2, null], "900 K": [0.084, 0.84, 7.9, null]}, "second": {"300 K": [0.073, 0.72, 6.6, null], "600 K": [0.069, 0.68, 6.4, null], "900 K": [0.065, 0.65, 6.1, null]}, "third": {"300 K": [0.037, 0.37, 3.4, null], "600 K": [0.035, 0.35, 3.3, null], "900 K": [0.034, 0.33, 3.2, null]}}, "undoped_seebeck_coefficient_microvolt_per_K": {"600 K": -172, "900 K": -89}, "undoped_seebeck_coefficient_with_scattering_by_density_of_states_microvolt_per_K": {"600 K": -442, "900 K": -274}, "undoped_seebeck_coefficient_by_axis_microvolt_per_K": {"best conducting": {"600 K": -256, "900 K": -156}, "second": {"600 K": -10, "900 K": 44}, "third": {"600 K": -268, "900 K": -170}}, "undoped_conductivity_over_relaxation_time_1e18_per_ohm_m_s": {"600 K": 4.2e-05, "900 K": 0.0029}, "undoped_conductivity_over_relaxation_time_by_axis_1e18_per_ohm_m_s": {"best conducting": {"600 K": 5.6e-05, "900 K": 0.0039}, "second": {"600 K": 4.4e-05, "900 K": 0.0031}, "third": {"600 K": 2.5e-05, "900 K": 0.0018}}, "undoped_carriers_of_each_sign_per_cm3": {"600 K": 270000000000000.0, "900 K": 2.1e+16}, "fermi_level_below_the_valence_band_top_eV": {"300 K": [-0.05, 0.02, 0.17, null], "600 K": [-0.16, -0.03, 0.15, null], "900 K": [-0.29, -0.1, 0.13, null]}, "conductivity_mass_in_electron_masses": {"300 K": [0.42, 0.42, 0.46, null], "600 K": [0.44, 0.44, 0.47, null], "900 K": [0.46, 0.47, 0.49, null]}, "seebeck_mass_in_electron_masses": {"300 K": [0.43, 0.43, 0.45, null], "600 K": [0.44, 0.44, 0.45, null], "900 K": [0.45, 0.45, 0.46, null]}, "highest_power_factor_over_relaxation_time_1e10_W_per_m_K2_s": {"300 K": 2.9, "600 K": 7.8, "900 K": 14}, "doping_at_that_power_factor_per_cm3": {"300 K": 3e+19, "600 K": 7e+19, "900 K": 1e+20}, "seebeck_coefficient_at_that_power_factor_microvolt_per_K": {"300 K": 131, "600 K": 135, "900 K": 138}, "gap_of_these_bands_eV": 1.14}, "ground_state": {"method": "r²SCAN+rVV10", "program": "dft", "energy_above_hull_meV_per_atom": 6, "magnetic_order": "none"}, "notes_on_the_results": {"notes": ["The bands are r²SCAN's, corrected by a fit to HSE06's own levels at 47 k-points. Near the edges the fit misses a point that is left out of it by about 1 meV, on average.", "The bands have a gap of 1.14 eV, against a gap of 0.62 eV in r²SCAN with spin–orbit coupling.", "Within 0.3 eV of their top, the valence bands have maxima at the zone-boundary point k = (0, 1, 0) (one valley). Here k is in the reciprocal axes of the conventional cell. Valleys with a barrier of under 15 meV between them count as one.", "The undoped values hang on the gap, and the coefficient above all on the assumption that electrons and holes have the same relaxation time. At 600 and 900 K they hold only for a perfect crystal, since a real one's defects can outnumber so few carriers. At 600 K the coefficient can be tens of μV/K off, since the sums count no state over 18 kT from the Fermi level. At 300 K the gap is too wide for the sums to give them.", "A null Seebeck coefficient at one doping is where the Fermi level would lie over 0.5 eV beyond the gap, which wasn't calculated."]}, "run_times": {"this_property": ["r²SCAN single point, 2 runs (8 atoms): 19 s (60 k-points) and 40 s (192 k-points) on 4 vCPUs (AMD EPYC).", "r²SCAN single point with band energies (8 atoms, 5×5×5 k-mesh, bands at 185 k-points): 26 s on 16 vCPUs (AMD EPYC).", "r²SCAN single point with band energies (8 atoms, 5×5×5 k-mesh, bands at 10 k-points): 33 s on 4 vCPUs (AMD EPYC).", "r²SCAN+SOC single point with band energies, 5 runs (8 atoms, 100 k-points): from 29 s (bands at 5 k-points) to 74 s (bands at 81 k-points) on 16 vCPUs (Intel Xeon), summing to 4.1 min.", "Gaussian-process model of a hybrid's correction to the bands, 3 runs: 1 s each on 4 vCPUs (AMD EPYC), summing to 3 s.", "HSE06+SOC single point with band energies, 2 runs (8 atoms, 16 k-points, light settings): 2.6 min (bands at 17 k-points) and 6.3 min (bands at 22 k-points) on 16 vCPUs (Intel Xeon).", "BoltzTraP2, band interpolation and Boltzmann transport (8 atoms, 4 bands, 205 irreducible k-points): 13 s on 4 vCPUs (AMD EPYC).", "BoltzTraP2, band interpolation and search for valleys (8 atoms, 4 bands, 205 irreducible k-points): 12 s on 4 vCPUs (AMD EPYC).", "Together these used 3.7 vCPU-hours."]}}